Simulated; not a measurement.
{"film": "amorphous InGaZnO₄ of low density (4.75 g/cm³)", "defect": "an oxygen vacancy", "method": "Plane-wave PAW DFT in VASP 6.6.1, with the potentials In_d, Ga_d_GW, Zn, O and H, at 450 eV, in a periodic amorphous cell of about 72 metal atoms, made self-consistent at the one k-point (¼, ¼, ¼). Each run begins with a rough one in PBEsol, which in a charged cell gives a BRMIX warning, as it starts from neutral atoms. Every run is a single point at a structure that r²SCAN relaxed in our DFT code, in a cell that a learned potential had quenched. A defect's structure is a minimum from a search about one site. It needn't be the lowest there, nor its charge the stable one. The cell has one defect for about 100 O, and a uniform background cancels any charge. Its O are matched to the perfect film's by the least movement, which also names any vacant site, and a distance from the defect is from the nearest of that site and its H. The O K edge is the absorption of X-rays by one O's 1s electron, in the dipole approximation, as the mean of three polarisations. The cell is made self-consistent, without spin, with a whole 1s electron or half of one taken from that O and from the cell, in the meta-GGA r²SCAN or LAK. With that density held, the empty levels are found at four special k-points. A line's energy is its level, plus the cost in total energy of the whole hole in the same functional, plus one constant for each method, which puts crystalline ZnO's highest peak at 537.6 eV, the median of seven published spectra, which span 1.1 eV. Lines are Gaussians, 1 eV wide at half height, and there are no vibrations or excitations of a second electron. Everything is for 528 to 548 eV. The edge is where the cross-section first reaches 0.25 Mb, the mean energy is weighted by it, and a peak is a maximum that stands out by 3% of the highest. An initial-state shift is the depth of r²SCAN's 1s level with no hole, less the mean in the perfect cell. For that, the levels of the half of the atoms that lie furthest from the defect are aligned with the perfect cell's. The O is the hydroxyl's, or at a vacancy the one within 4 Å whose level the vacancy changes most, up or down. It's compared with the O at the same site of the perfect film. A film's spectrum would be the mean over all its O. In, Ga and Zn count as bonded to O within 2.65, 2.35 and 2.5 Å, and to H within 2.45, 2.2 and 2.25, and H to O within 1.3.", "film's_making": "The film is modelled by 8 cubic, periodic and stoichiometric cells of 168 atoms, with no surface and no hydrogen of their own. A learned potential cooled each from a melt, at 10 K/ps from 1,900 to 700 K, in a swollen box that it then released, which left it less dense, with wider voids. r²SCAN relaxed the cells to zero pressure, though a cube keeps a shear stress of about 1 GPa, and aged them: it put a vacancy (neutral, and +2) or a proton at each O, or a hydride beside each metal atom, relaxed, undid that and relaxed again, and kept any form that was over 0.04 eV lower with no O–O or metal–metal bond. A wider search can still find lower ones. A sputtered or ALD film isn't made so, and its structure may differ.", "known_errors": "At three sites in r²SCAN with a whole hole, a 3×3×3 mesh in place of the four k-points changed the cross-section by 1% on average, and moved the edge and peaks by at most 0.1 eV, though a faint peak can come or go. No larger cell was tried, and no second code has repeated a spectrum.", "lab_check": "Six measured peaks of crystalline β-Ga₂O₃, In₂O₃ and Mg(OH)₂ were compared with our nearest ones. On the scale that we had fixed beforehand, from the highest peaks of ZnO and MgO, r²SCAN's with a whole hole were 1.0 eV off on average, or 30% of the peaks' spacing, which misses our bar of 15%. That matched different peaks of MgO, so after seeing the spectra we set the scale here on ZnO alone. On it the miss is 0.5 eV (15%) with a whole hole in either functional, which is no fresh test. Half a hole does as well on the oxides, but gives no separate first peak in the hydroxide. The heights weren't checked, and we found no measured spectrum of a film like these or of a defect.", "series": "O K edges: oxygen vacancies in amorphous InGaZnO₄ of low density (4.75 g/cm³)", "cell": {"name": "cell 5, site 103", "atoms_with_no_defect": "In24 Ga24 Zn24 O96", "side_Å": 13.77, "film's_density_g/cm³": 4.75}, "charge": "0", "metals_about_the_vacant_site_in_the_perfect_film": "In3Ga", "atoms_within_4_Å_of_the_defect_or_described_below,_by_their_numbers_in_this_cell,_xyz_in_Å": "the vacant site: 0.00 0.00 0.00; In 8: -1.25 -0.34 0.97; In 21: -0.23 2.07 -0.59; O 80: 0.58 0.84 -2.22; In 0: -0.07 -1.17 -2.24; Ga 32: 2.43 -0.93 0.38; O 87: 1.85 -1.71 -1.46; O 151: 2.09 0.13 2.14; O 165: 1.49 -2.54 1.01; O 142: 3.08 0.64 -0.41; O 90: -3.11 -0.72 -0.10; O 140: -2.32 2.27 -0.48; O 159: 1.18 3.04 0.52; O 163: -0.48 2.03 2.61; O 88: -1.27 -2.74 -1.49; O 144: -1.71 -2.56 1.41; Zn 52: 1.58 2.13 2.16; O 155: -2.07 -0.60 -2.79; Zn 67: 2.64 1.00 -2.21; O 100: -2.20 -0.32 2.87; In 1: -3.31 0.76 -1.59", "O": "atom 140", "is": "the most changed O within 4 Å", "neighbours_(and_how_many_O_each_metal_has)": "Ga at 1.87 Å (4 O), In at 2.11 Å (4 O), In at 2.12 Å (5 O)", "from_the_defect_Å": 3.29, "in_the_perfect_film": "Ga at 1.95 Å (4 O), In at 2.15 Å (5 O), In at 2.16 Å (5 O), In at 2.62 Å (6 O)", "moved_from_there_Å": 0.32, "initial-state_shift_in_r²SCAN_eV": -0.15, "of_which_the_change_from_the_perfect_film_eV": -0.55, "absorption_in_the_perfect_film": {"cross-section_in_Mb_at_every_0.5_eV_from_528_eV": {"r²SCAN, whole hole": "0.00 0.00 0.00 0.00 0.00 0.00 0.01 0.07 0.25 0.70 1.17 1.34 1.26 1.09 0.89 0.72 0.62 0.51 0.46 0.47 0.48 0.52 0.57 0.57 0.53 0.52 0.53 0.49 0.43 0.37 0.34 0.33 0.34 0.32 0.33 0.35 0.34 0.37 0.42 0.48 0.52", "r²SCAN, half a hole": "0.00 0.00 0.00 0.00 0.00 0.01 0.04 0.11 0.28 0.56 0.89 1.14 1.29 1.39 1.28 1.06 0.84 0.68 0.60 0.59 0.59 0.62 0.66 0.66 0.66 0.68 0.66 0.61 0.53 0.46 0.44 0.43 0.39 0.38 0.38 0.36 0.37 0.42 0.47 0.52 0.56", "LAK, whole hole": "0.00 0.00 0.00 0.00 0.00 0.00 0.02 0.09 0.31 0.78 1.20 1.34 1.25 1.05 0.80 0.64 0.56 0.47 0.44 0.45 0.47 0.51 0.55 0.55 0.52 0.52 0.52 0.48 0.42 0.35 0.32 0.32 0.32 0.32 0.33 0.33 0.34 0.38 0.43 0.48 0.52"}, "peaks_in_eV_(and_Mb)": {"r²SCAN, whole hole": "533.5 (1.35), 539.2 (0.58)", "r²SCAN, half a hole": "534.5 (1.39), 540.5 (0.68)", "LAK, whole hole": "533.5 (1.34), 539.2 (0.55)"}, "edge_eV": {"r²SCAN, whole hole": 532.0, "r²SCAN, half a hole": 531.92, "LAK, whole hole": 531.9}, "mean_energy_eV": {"r²SCAN, whole hole": 538.34, "r²SCAN, half a hole": 538.52, "LAK, whole hole": 538.32}}, "absorption_with_the_defect": {"cross-section_in_Mb_at_every_0.5_eV_from_528_eV": {"r²SCAN, whole hole": "0.00 0.00 0.00 0.00 0.00 0.01 0.08 0.27 0.55 0.68 0.74 0.92 1.02 0.98 0.92 0.79 0.61 0.49 0.46 0.46 0.50 0.54 0.52 0.48 0.51 0.56 0.54 0.49 0.44 0.40 0.39 0.38 0.39 0.42 0.41 0.43 0.48 0.49 0.49 0.50 0.51", "r²SCAN, half a hole": "0.00 0.00 0.00 0.00 0.01 0.05 0.16 0.37 0.52 0.54 0.61 0.80 0.99 1.15 1.26 1.04 0.77 0.65 0.60 0.57 0.59 0.60 0.56 0.59 0.66 0.68 0.64 0.57 0.53 0.49 0.46 0.46 0.48 0.46 0.46 0.50 0.54 0.54 0.54 0.56 0.59", "LAK, whole hole": "0.00 0.00 0.00 0.00 0.00 0.02 0.10 0.31 0.56 0.67 0.77 0.96 1.05 0.96 0.84 0.69 0.55 0.47 0.43 0.42 0.48 0.52 0.50 0.48 0.51 0.54 0.52 0.47 0.41 0.39 0.38 0.37 0.39 0.41 0.41 0.44 0.48 0.49 0.48 0.50 0.52"}, "peaks_in_eV_(and_Mb)": {"r²SCAN, whole hole": "534.0 (1.02), 538.6 (0.54), 540.6 (0.56)", "r²SCAN, half a hole": "534.9 (1.26), 540.3 (0.69)", "LAK, whole hole": "534.0 (1.05), 538.5 (0.52), 540.5 (0.54)"}, "edge_eV": {"r²SCAN, whole hole": 531.47, "r²SCAN, half a hole": 531.23, "LAK, whole hole": 531.38}, "mean_energy_eV": {"r²SCAN, whole hole": 538.75, "r²SCAN, half a hole": 538.87, "LAK, whole hole": 538.71}}, "change_from_the_perfect_film_eV": {"edge": {"r²SCAN, whole hole": -0.53, "r²SCAN, half a hole": -0.69, "LAK, whole hole": -0.52}, "mean energy": {"r²SCAN, whole hole": 0.4, "r²SCAN, half a hole": 0.34, "LAK, whole hole": 0.39}}, "run_times": ["r²SCAN ground state, with core levels and field gradients, in VASP, 2 runs (167 to 168 atoms): 758 to 845 s each on 16 vCPUs (AMD EPYC, Intel Xeon).", "r²SCAN single point with a core hole, and its absorption at that density, in VASP, 2 runs (167 to 168 atoms): 2,468 to 2,877 s each on 16 vCPUs (AMD EPYC, Intel Xeon).", "r²SCAN single point with half a core hole, and its absorption at that density, in VASP, 2 runs (167 to 168 atoms): 2,755 to 3,399 s each on 16 vCPUs (AMD EPYC, Intel Xeon).", "LAK single point with a core hole, and its absorption at that density, in VASP, 2 runs (167 to 168 atoms): 2,228 to 3,123 s each on 16 vCPUs (Intel Xeon).", "LAK ground state, with core levels and field gradients, in VASP, 2 runs (167 to 168 atoms): 795 to 1,189 s each on 16 vCPUs (Intel Xeon)."]}